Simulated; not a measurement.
{"formula": "C12H10Cl2N2", "space_group": "P2_1/c", "property": "electric field gradients and quadrupole couplings", "method": {"name": "r²SCAN+rVV10", "program": "dft", "known_error": "In our tests on 74 crystals, 83 quadrupole couplings of various elements lay typically 10% from the measured ones, and within 25% four times in five, though small ones can be far off."}, "notes": ["The gradients are for atoms at rest. Vzz is the tensor's principal value of largest size. A coupling is the size of eQVzz/h, for the isotope's tabulated quadrupole moment Q (Stone, IAEA, INDC(NDS)-0833, 2021). A site's number counts its element's sites in the structure's order.", "Our tests had no ²H, and no ¹⁴N in a molecule. Where water or a CH₃, NH₃ or NH₄ group turns, a measured coupling is an average, and can be far smaller.", "The remaining notes are on the crystal's structure and ground state.", "In a crystal of molecules, the gap in r²SCAN+rVV10 was typically 35 to 45% narrower than by G₀W₀ in our tests."], "structure": {"cell": {"a": 11.689, "b": 4.246, "c": 10.745, "beta": 92.98}, "sites": [["C", "4e", 0.0546, 0.0189, 0.4688], ["C", "4e", 0.0604, 0.2094, 0.3634], ["C", "4e", 0.1636, 0.2344, 0.3063], ["C", "4e", 0.2445, 0.6142, 0.962], ["C", "4e", 0.2576, 0.068, 0.3558], ["C", "4e", 0.3421, 0.7001, 0.5191], ["H", "4e", 0.0156, 0.6671, 0.6713], ["H", "4e", 0.1708, 0.118, 0.7245], ["H", "4e", 0.312, 0.4889, 0.5641], ["H", "4e", 0.3399, 0.0789, 0.314], ["H", "4e", 0.4061, 0.6444, 0.4525], ["N", "4e", 0.1456, 0.6375, 0.0179], ["Cl", "4e", 0.418, 0.5768, 0.1428]], "relaxed_in": "r²SCAN+rVV10", "starting_structure": "a measured one from the Crystallography Open Database"}, "values": {"sites": {"C1": {"Vzz_1e21_V_per_m2": 2.7, "asymmetry": 0.51}, "C2": {"Vzz_1e21_V_per_m2": 3.25, "asymmetry": 0.1}, "C3": {"Vzz_1e21_V_per_m2": 3.88, "asymmetry": 0.02}, "C4": {"Vzz_1e21_V_per_m2": 2.46, "asymmetry": 0.53}, "C5": {"Vzz_1e21_V_per_m2": 3.05, "asymmetry": 0.11}, "C6": {"Vzz_1e21_V_per_m2": 5.0, "asymmetry": 0.22}, "H1": {"Vzz_1e21_V_per_m2": 2.86, "asymmetry": 0.03, "isotope": "2H", "quadrupole_coupling_size_MHz": 0.198, "highest_NQR_line_MHz": 0.15}, "H2": {"Vzz_1e21_V_per_m2": 2.74, "asymmetry": 0.04, "isotope": "2H", "quadrupole_coupling_size_MHz": 0.19, "highest_NQR_line_MHz": 0.144}, "H3": {"Vzz_1e21_V_per_m2": 2.76, "asymmetry": 0.05, "isotope": "2H", "quadrupole_coupling_size_MHz": 0.191, "highest_NQR_line_MHz": 0.146}, "H4": {"Vzz_1e21_V_per_m2": 2.85, "asymmetry": 0.06, "isotope": "2H", "quadrupole_coupling_size_MHz": 0.197, "highest_NQR_line_MHz": 0.151}, "H5": {"Vzz_1e21_V_per_m2": 2.74, "asymmetry": 0.04, "isotope": "2H", "quadrupole_coupling_size_MHz": 0.189, "highest_NQR_line_MHz": 0.144}, "N": {"Vzz_1e21_V_per_m2": -9.64, "asymmetry": 0.26, "isotope": "14N", "quadrupole_coupling_size_MHz": 4.77, "highest_NQR_line_MHz": 3.88}, "Cl": {"Vzz_1e21_V_per_m2": 34.4, "asymmetry": 0.04, "Vzz_axis": "towards a neighbouring C", "isotope": "35Cl", "quadrupole_coupling_size_MHz": 67.9, "highest_NQR_line_MHz": 34.0}}}, "ground_state": {"method": "r²SCAN+rVV10", "program": "dft", "energy_above_hull_meV_per_atom": 293, "magnetic_order": "none"}, "notes_on_the_results": {"notes": ["Among the atoms of Cl, Vzz lies along 2 different directions.", "By Löwdin's projections, Cl's p orbital along the axis of Vzz holds 1.30 electrons, and the two across it 1.96 each on average. These counts move charge from anions to cations, so they compare only between sites with like neighbours, and to about 0.03 electron. In our tests such counts followed large changes of a gradient, but not always those of about 10%."]}, "run_times": {"this_property": ["r²SCAN+rVV10 single point with electric field gradients (52 atoms, 84 k-points): 26 s on 16 vCPUs (Intel Xeon).", "r²SCAN+rVV10 single point (52 atoms, 84 k-points): 46 s on 16 vCPUs (Intel Xeon).", "Together these used 19 vCPU-minutes."]}}